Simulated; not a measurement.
{"formula": "CaAg2SiS4", "space_group": "I222", "property": "lattice thermal conductivity", "of": {"temperature_K": 300}, "method": {"name": "harmonic phonons by finite displacements in r²SCAN", "program": "Our DFT code for the forces and phonopy 4.13 for the interpolation, with our own scripts for the force constants and sums", "known_error": "In our tests of r²SCAN, 11 of 136 crystals with a measured structure had an imaginary mode, and in 7 crystals whose lowest mode was at 20i to 73i cm⁻¹, VASP's lay within 9 cm⁻¹ of it."}, "notes": ["Wavevectors q are in the reciprocal axes of the conventional cell.", "The remaining notes are on the crystal's structure and ground state.", "r²SCAN puts Cu's and Ag's filled d levels too high, so such a compound's gap is typically 0.6 to 1.1 eV too narrow, and can close."], "caution": "Some of these results are doubtful; see the notes after them.", "values": {"conductivity_W_per_m_K": null}, "structure": {"cell": {"a": 6.815, "b": 7.096, "c": 7.027}, "sites": [["Ag", "4g", 0, 0.2876, 0], ["Ca", "2b", 0.5, 0, 0], ["Si", "2c", 0, 0, 0.5], ["S", "8k", 0.1801, 0.1734, 0.3242]], "relaxed_in": "r²SCAN", "starting_structure": "a calculated one, made by putting other elements into a structure from the Materials Project or the Crystallography Open Database and relaxing it with the learned potential PET-OMat"}, "ground_state": {"method": "r²SCAN", "program": "our DFT code", "energy_above_hull_meV_per_atom": 32, "magnetic_order": "none"}, "notes_on_the_results": {"notes": ["No conductivity was calculated, since the Boltzmann equation needs every phonon to be real.", "There are imaginary modes at 2 of the 5 wavevectors that were calculated. The lowest calculated mode is 56i cm⁻¹ at the zone-boundary point q = (0, 0, 1). It has 54% of its kinetic energy on Ca and 37% on S. Ca moves furthest. So the crystal would distort at 0 K, unless zero-point motion prevents it. Heat can make such a structure stable, which harmonic phonons can't show."]}, "run_times": {"this_property": ["Our DFT code, r²SCAN single point (8 atoms, 360 k-points): 22 s on 4 vCPUs (AMD EPYC).", "Our DFT code, r²SCAN single point, 57 runs: from 9 s (8 atoms, 360 k-points) to 53 s (16 atoms, 180 k-points) on 16 vCPUs, summing to 29 min.", "Our DFT code, r²SCAN DFPT permittivity and Born charges with their ground state (8 atoms, 5×5×5 k-mesh, further k-points of its own for the field's response): 29 s on 16 vCPUs (AMD EPYC).", "phonopy, phonon spectrum and thermal properties from given force constants (8 atoms): 2 s on 4 vCPUs (AMD EPYC).", "phonopy, phonon density of states from given force constants (8 atoms): 2 s on 4 vCPUs (AMD EPYC).", "Together these used 7.8 vCPU-hours."]}}